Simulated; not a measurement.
{"formula": "MgAs2", "space_group": "I4_122", "property": "spin–orbit splittings at the band edges", "method": {"name": "r²SCAN with spin–orbit coupling", "program": "dft", "known_error": "In our tests on 11 semiconductors with no atom heavier than tellurium, r²SCAN's split-off energies were typically 5% under the measured ones (in Carrier and Wei, arXiv:cond-mat/0403409), while its gaps are usually too narrow, and its spin splittings have had only one test against measurement (Sakano et al., arXiv:1205.3005)."}, "notes": ["The bands, and so the gap, were made self-consistent with spin–orbit coupling, with no atom moved.", "Coordinates of k are in the reciprocal axes of the conventional cell.", "The remaining notes are on the crystal's structure and ground state.", "The gap in r²SCAN is typically 20 to 30% too narrow, by our tests."], "caution": "The crystal's structure or ground state is in some doubt; see the notes after the results.", "structure": {"cell": {"a": 7.945, "c": 4.602}, "sites": [["Mg", "4a", 0, 0, 0], ["As", "8f", 0.4432, 0.25, 0.125]], "relaxed_in": "r²SCAN", "starting_structure": "a calculated one from the Alexandria database"}, "values": {"r²SCAN_gap_without_the_coupling_eV": 1.18, "r²SCAN_gap_with_the_coupling_eV": 1.16, "valence_top_at": "zone-boundary point k = (1, 0, 0)", "conduction_bottom_at": "zone-boundary point k = (1, 0, 0)", "valence_spin_splitting_meV": 0, "valence_spin_splitting_coefficient_α_eV_Å": 0.12, "conduction_spin_splitting_meV": 0, "conduction_spin_splitting_coefficient_α_eV_Å": 0.09}, "ground_state": {"method": "r²SCAN", "program": "dft", "energy_above_hull_meV_per_atom": 46, "magnetic_order": "none"}, "notes_on_the_results": {"notes": ["Without the coupling, neither edge is a threefold level that lies clear of the other bands, so no split-off energy is given.", "Spins at the valence edge: the band's two branches lie within 1 meV of each other. Near the zone-boundary point k = (1, 0, 0) they part by 2αk, with a linear coefficient α of 0.12 eV Å along [0 0 1] and 0.08 across it. The spins point towards the point or away from it, in a radial pattern, one way where k lies along [0 0 1] and the other way where it lies across that. Their component along any one axis makes up at most 54% of their squared length, with each direction of k weighted by its splitting squared. By the same measure, Rashba's pattern makes up 0%.", "Spins at the conduction edge: the band's two branches lie within 1 meV of each other. Near the zone-boundary point k = (1, 0, 0) they part by 2αk, with a linear coefficient α of 0.09 eV Å in every direction. The spins point towards the point or away from it, in a radial pattern. Their component along any one axis makes up at most 40% of their squared length, with each direction of k weighted by its splitting squared. By the same measure, Rashba's pattern makes up 0%.", "The remaining notes are on the crystal's structure and ground state.", "Only estimates put some other structures of this formula higher, so one may still be lower. They rest on stored DFT results in the DFT code's r²SCAN+rVV10, shifted by a fit to the scale of the DFT code's r²SCAN. Only the shift depends on structures that a learned potential relaxed."]}, "run_times": {"this_property": ["r²SCAN+SOC single point with band energies (6 atoms, 81 k-points, with a search for the band edges over many further k-points): 12 s on 16 vCPUs (AMD EPYC)."]}}